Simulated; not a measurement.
{"formula": "CoPd2Te4", "space_group": "C2/m", "property": "magnetic moments under pressure", "method": {"name": "r²SCAN, from cells of slightly less and more volume with the shape and atoms relaxed, at 0 K", "program": "dft", "known_error": "In our tests of r²SCAN on three strongly magnetic metals, the net moment's fall with pressure was within 12% of the measured one in two of them, but three times too small in YFe₂, and in 29 crystals whose d ln m/d ln V was 1 or more, another meta-GGA found no magnetic order in half, and typically differed by a factor of two in the rest."}, "notes": ["The values leave out spin–orbit coupling.", "The remaining notes are on the crystal's structure and ground state.", "r²SCAN can give a metal moments that are too large, or that the real one lacks, and can choose the wrong order."], "caution": "Some of these results are doubtful; see the notes after them.", "values": {"log_moment_slope_with_log_volume": 2.44, "hydrostatic_bulk_modulus_GPa": 68.8}, "structure": {"cell": {"a": 12.913, "b": 4.116, "c": 6.971, "beta": 121.99}, "sites": [["Co", "2a", 0, 0, 0], ["Pd", "4i", 0.2584, 0, 0.2741], ["Te", "4i", 0.1124, 0, 0.4463], ["Te", "4i", 0.3756, 0, 0.0346]], "relaxed_in": "r²SCAN", "starting_structure": "a calculated one from the Alexandria database"}, "ground_state": {"method": "r²SCAN", "program": "dft", "energy_above_hull_meV_per_atom": 59, "magnetic_order": "antiferromagnetic"}, "notes_on_the_results": {"notes": ["With 2% less and more volume (steps of 0.02 in ln V), and the shape and atoms relaxed, in the same magnetic order, the pressure changes by +1.45 and −1.30 GPa, which is a bulk modulus of 68.8 GPa. Each 1% of volume changes a by 0.40%, b by 0.29% and c by 0.29%, and the angles too.", "The integral of the spin density's size, which is 0.30 μB per atom, changes by −5.41% when squeezed and by +4.33% when stretched, so d ln m/d ln V is 2.44.", "Its elastic constants give a hydrostatic bulk modulus of 63.9 GPa instead, so the modulus and any slopes are rough."]}, "run_times": {"this_property": ["r²SCAN relaxation in a fixed cell, 9 runs (14 atoms, 288 k-points, spin-polarised): from 39 s to 2.8 min (both of those: 3 steps) on 16 vCPUs, summing to 14 min."]}}